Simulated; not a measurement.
{"formula": "K4Au6S5", "space_group": "P-62c", "property": "spin–orbit splittings at the band edges", "method": {"name": "r²SCAN with spin–orbit coupling", "program": "dft", "known_error": "In our tests on 11 semiconductors with no atom heavier than tellurium, r²SCAN's split-off energies were typically 5% under the measured ones (in Carrier and Wei, arXiv:cond-mat/0403409), while its gaps are usually too narrow, and its spin splittings have had only one test against measurement (Sakano et al., arXiv:1205.3005)."}, "notes": ["The bands, and so the gap, were made self-consistent with spin–orbit coupling, with no atom moved.", "The remaining notes are on the crystal's structure and ground state.", "The gap in r²SCAN+rVV10 is typically 20 to 30% too narrow, by our tests.", "With spin–orbit coupling a gap in r²SCAN+rVV10 is usually too narrow, so it needn't be nearer the real one than the gap without."], "caution": "The crystal's structure or ground state is in some doubt; see the notes after the results.", "structure": {"cell": {"a": 9.542, "c": 9.824}, "sites": [["K", "2a", 0, 0, 0], ["K", "6h", 0.0653, 0.4188, 0.25], ["Au", "12i", 0.1636, 0.717, 0.584], ["S", "4f", "1/3", "2/3", 0.0526], ["S", "6h", 0.2538, 0.2261, 0.25]], "relaxed_in": "r²SCAN+rVV10", "starting_structure": "a measured one from the Crystallography Open Database"}, "values": {"r²SCAN_gap_without_the_coupling_eV": 1.76, "r²SCAN_gap_with_the_coupling_eV": 1.65, "valence_top_at": "Γ", "conduction_bottom_at": "Γ", "valence_spin_splitting_meV": 0, "valence_spin_splitting_coefficient_α_eV_Å": "under 0.05", "conduction_spin_splitting_meV": 0, "conduction_spin_splitting_coefficient_α_eV_Å": "under 0.05"}, "ground_state": {"method": "r²SCAN+rVV10", "program": "dft", "energy_above_hull_meV_per_atom": 0, "magnetic_order": "none"}, "notes_on_the_results": {"notes": ["Without the coupling, neither edge is a threefold level that lies clear of the other bands, so no split-off energy is given.", "Spins at the valence edge: the band's two branches lie within 1 meV of each other. Near Γ they have no splitting that is linear in k, or one with a coefficient under 0.05 eV Å.", "Spins at the conduction edge: the band's two branches lie within 1 meV of each other. Near Γ they have no splitting that is linear in k, or one with a coefficient under 0.05 eV Å.", "The remaining notes are on the crystal's structure and ground state.", "Learned potentials relaxed some other structures of this formula and put them higher, and DFT didn't calculate them, so one may still be lower.", "The ground state's band edges weren't searched for again with spin–orbit coupling, so its gap with that may be too wide."]}, "run_times": {"this_property": ["r²SCAN single point, 2 runs (30 atoms): 19 s (3×3×3 k-mesh) and 43 s (4×4×4 k-mesh) on 4 vCPUs (Intel Xeon 6975P-C).", "r²SCAN single point with band energies (30 atoms, 3×3×3 k-mesh, bands at 39 k-points): 4 s on one H100 GPU.", "r²SCAN single point with band energies (30 atoms, 3×3×3 k-mesh, bands at 3 k-points): 15 s on 16 vCPUs (AMD EPYC).", "r²SCAN+SOC single point with band energies (30 atoms, 3×3×3 k-mesh, with a search for the band edges over many further k-points): 3.2 min on 16 vCPUs (AMD EPYC).", "Together these used 60 vCPU-minutes and 4 s of an H100."]}}